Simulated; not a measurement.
{"formula": "CePtBi", "space_group": "F-43m", "property": "band gap and magnetic moments under pressure", "method": {"name": "r²SCAN+rVV10, from cells of slightly less and more volume with the shape and atoms relaxed, at 0 K", "program": "dft", "known_error": "In our tests of r²SCAN on nine mostly stiff crystals without moments, the gap's dE/d ln V was on average 1.0 eV from the measured one and its dE/dP 7 meV per GPa, though a soft crystal's error per GPa can be many times that, and those tests say nothing of a magnet's slopes."}, "notes": ["The slopes leave out spin–orbit coupling, which can change them.", "The remaining notes are on the crystal's structure and ground state.", "r²SCAN leaves the 4f electron of trivalent Ce at the Fermi level, which can make an insulator a metal. A partly filled 4f shell has several states in r²SCAN, and a calculation can end in one that is up to 0.1 eV per atom above the lowest.", "r²SCAN+rVV10 can choose the wrong magnetic order, or give one to a crystal that really has none."], "caution": "The crystal's structure or ground state is in some doubt; see the notes after the results.", "structure": {"cell": {"a": 6.831}, "sites": [["Ce", "4a", 0, 0, 0], ["Pt", "4c", 0.25, 0.25, 0.25], ["Bi", "4b", 0.5, 0.5, 0.5]], "relaxed_in": "r²SCAN+rVV10", "starting_structure": "a calculated one from the Materials Project"}, "values": {"gap_slope_with_pressure_meV_per_GPa": 13.1, "gap_slope_with_log_volume_eV": -1.19, "least_direct_gap_slope_with_log_volume_eV": -4.52, "log_moment_slope_with_log_volume": 0.4, "hydrostatic_bulk_modulus_GPa": 91.0}, "ground_state": {"method": "r²SCAN+rVV10", "program": "dft", "energy_above_hull_meV_per_atom": 0, "band_gap_eV": 0.14, "band_gap_with_spin_orbit_eV": 0.14, "magnetic_order": "antiferromagnetic"}, "notes_on_the_results": {"notes": ["With 1% less and more volume (steps of 0.01 in ln V), and the shape and atoms relaxed, in the same magnetic order, the pressure changes by +0.93 and −0.89 GPa, which is a bulk modulus of 91.0 GPa.", "The r²SCAN+rVV10 gap changes by +12 meV when squeezed and by −11 meV when stretched, so dE/d ln V is −1.19 eV and dE/dP is 13.1 meV per GPa.", "The least direct gap changes by +46 meV when squeezed and by −45 meV when stretched, so its dE/d ln V is −4.52 eV and its dE/dP is 49.7 meV per GPa.", "The integral of the spin density's size, which is 0.35 μB per atom, changes by −0.41% when squeezed and by +0.40% when stretched, so d ln m/d ln V is 0.40.", "The remaining notes are on the crystal's structure and ground state.", "In our tests on intermetallic compounds and pnictides of trivalent Ce, HSE06 closed so narrow a gap in about half, and widened it in most others. So the gap in r²SCAN+rVV10 can be too wide as well as too narrow, and the crystal may be a metal."]}, "run_times": {"this_property": ["r²SCAN+rVV10 relaxation in a fixed cell, 5 runs (6 atoms, 256 k-points, spin-polarised, 1 step): 22 to 27 s each on 16 vCPUs (AMD EPYC), summing to 2.1 min.", "r²SCAN+rVV10 single point with band energies, 3 runs (6 atoms, 256 k-points, bands at 98 k-points, spin-polarised): 30 to 33 s each on 16 vCPUs (AMD EPYC), summing to 95 s.", "Together these used 59 vCPU-minutes."]}}